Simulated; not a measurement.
{"formula": "BaLa3Cr3TiO12", "space_group": "Pmmm", "property": "magnetic ground state among collinear orders", "method": {"name": "r²SCAN+U (U = 1 eV on Cr and 1.4 eV on Ti)", "program": "dft", "known_error": "On oxides and halides with a U in our tests, it told rightly whether a magnet has a net moment or is an antiferromagnet in 158 of 184, missed measured ordered moments by 0.3 μB on average, and gave an order to 10 of 11 that really have none. Its competing phases and elements may have used one too. Put on one zero, their energies agreed within 0.13 meV per atom in nine of ten, but about one magnetic run in fifty ended in another state."}, "notes": ["The moments are spins alone, and a site's is that within a sphere whose radius is about 0.4 of its atom's shortest bond.", "A label such as Cr1 counts that element's sites, in the structure's order.", "In our tests on oxides, the gap in r²SCAN with a U missed measured ones by 0.5 eV on average, and was about as often too wide as too narrow."], "caution": "Some of these results are doubtful; see the notes after them.", "structure": {"cell": {"a": 3.905, "b": 5.549, "c": 11.009}, "sites": [["Ba", "1a", 0, 0, 0], ["La", "1c", 0, 0, 0.5], ["La", "2r", 0, 0.5, 0.2565], ["Cr", "1h", 0.5, 0.5, 0.5], ["Cr", "2s", 0.5, 0, 0.2521], ["Ti", "1f", 0.5, 0.5, 0], ["O", "1e", 0, 0.5, 0], ["O", "1g", 0, 0.5, 0.5], ["O", "2q", 0, 0, 0.2608], ["O", "4v", 0.5, 0.2508, 0.376], ["O", "4v", 0.5, 0.2628, 0.1303]], "relaxed_in": "r²SCAN+U (U = 1 eV on Cr and 1.4 eV on Ti)", "starting_structure": "a calculated one from the Materials Project"}, "values": {"magnetic_order": "antiferromagnetic", "kind_of_order_is_decided_in_this_method": true, "net_moment_μB_per_formula_unit": 0.0, "site_moments_μB": {"Cr1": [2.32, -2.32], "Cr2": [2.33, -2.33]}, "list_of_orders": [{"order": "the ground state's order (spins opposed in all of the Cr1–Cr2 pairs at 3.91 Å, all of the Cr1–Cr1 pairs at 3.91 Å, all of the Cr2–Cr2 pairs at 3.91 Å, none at 5.49 Å, all at 5.52 Å and none at 5.55 Å)", "energy_meV_per_magnetic_atom": -91}, {"order": "spins opposed in all of the Cr1–Cr2 pairs at 3.91 Å, all of the Cr1–Cr1 pairs at 3.91 Å, all of the Cr2–Cr2 pairs at 3.91 Å, none at 5.49 Å, none at 5.52 Å and none at 5.55 Å", "energy_meV_per_magnetic_atom": -90}, {"order": "spins opposed in half of the Cr1–Cr2 pairs at 3.91 Å, all of the Cr1–Cr1 pairs at 3.91 Å, all of the Cr2–Cr2 pairs at 3.91 Å, all at 5.49 Å, all at 5.52 Å and all at 5.55 Å", "energy_meV_per_magnetic_atom": -72}, {"order": "parallel spins", "energy_meV_per_magnetic_atom": 0}]}, "ground_state": {"method": "r²SCAN+U", "program": "dft", "energy_above_hull_meV_per_atom": 26}, "notes_on_the_results": {"notes": ["By their coarse meshes of k-points, the list's energies can be several meV off.", "Spins are opposed in all of the Cr1–Cr2 pairs at 3.89 Å and in all of the Cr1–Cr1 pairs at 3.91 Å. The spins form alternating (101) layers, 0.9 to 1.9 Å apart. The pairs that O bridges at over 140° are Cr–O–Cr at 3.90 Å (174 to 180°), all opposed.", "This is the lowest state found from 18 collinear starts. The list's distances and energies, per Cr, are from rougher runs with fewer k-points, on the structure relaxed from parallel spins. With the two compared states relaxed and with the full k-points, this state lies 95 meV per Cr below parallel spins. The list leaves out further states, from −72 up."]}}